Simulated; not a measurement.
{"formula": "EuPdCd", "space_group": "Pnma", "property": "plasma frequency and Fermi velocity", "method": {"name": "r²SCAN", "program": "Our DFT code and BoltzTraP2 26.3.1", "known_error": "In our tests on 28 metals, its plasma frequencies missed the measured ones by 13% in the median and were mostly too high, most of all in the magnets Fe and FeSn, at 1.7 and 2.6 times the measured."}, "notes": ["BoltzTraP2 interpolated the bands from 882 irreducible k-points. The sums over the Fermi surface are at 300 K, without spin–orbit coupling. The plasma frequency is Drude's, unscreened. All electrons are taken to have one mean free path λ, which isn't calculated. Correlations that make electrons heavier are left out.", "These are the figures of the magnetic order that is given, and can change much with that order.", "The remaining notes are on the crystal's structure and ground state.", "r²SCAN puts Eu's filled 4f levels too high, which narrows the gap of a compound of divalent Eu or closes it, and its volume can be 5% too small.", "r²SCAN can choose the wrong magnetic order in a metal."], "caution": "The crystal's structure or ground state is in some doubt; see the notes after the results.", "structure": {"cell": {"a": 7.41, "b": 4.372, "c": 8.645}, "sites": [["Eu", "4c", 0.0361, 0.25, 0.181], ["Pd", "4c", 0.2609, 0.25, 0.8725], ["Cd", "4c", 0.1402, 0.25, 0.5619]], "relaxed_in": "r²SCAN", "starting_structure": "a measured one from the Crystallography Open Database"}, "values": {"plasma_frequency_eV": 3.61, "rms_fermi_velocity_1e5_m_per_s": 4.47, "resistivity_times_mean_free_path_1e-16_ohm_m2": 18.9, "lowest_plasma_frequency_eV": 3.29, "highest_plasma_frequency_eV": 3.98, "resistivity_times_mean_free_path_along_best_axis_1e-16_ohm_m2": 15.6, "resistivity_times_mean_free_path_along_worst_axis_1e-16_ohm_m2": 21.9, "spin_polarisation_of_current_percent": -25}, "ground_state": {"method": "r²SCAN", "program": "our DFT code", "energy_above_hull_meV_per_atom": 0, "magnetic_order": "ferromagnetic"}, "repeats": [{"of": "a sum over the Fermi surface", "report": ["Fermi surface at 300 K, on the structure that our DFT code relaxed, by BoltzTraP2 on VASP's bands in r²SCAN without spin–orbit coupling.", "The plasma frequency is 3.93 eV along b, 3.49 along a and 3.25 along c, with a root mean square of 3.57. The root-mean-square velocity is 4.31 × 10⁵ m/s.", "With one mean free path for all electrons, the resistivity times that path is 15.6 × 10⁻¹⁶ Ω m² along b, 20.5 along a and 21.9 along c, with a harmonic mean of 18.9.", "The mean plasma frequency is 2.14 eV for the majority spin and 2.85 eV for the minority spin, which add in squares. In this sum the two have 0.43 and 0.18 states per eV and atom, with root-mean-square velocities of 3.08 and 6.38 × 10⁵ m/s. With one relaxation time, the current's spin polarisation is 28%, in favour of the minority spin.", "Each run chooses its own uniform k-mesh, which here has 5,720 points, so part of any difference from another run may be the mesh's."], "run_times": {"this_calculation": ["BoltzTraP2, band interpolation and Boltzmann transport, 4 runs (12 atoms): from 15 s (40 bands, 60 irreducible k-points) to 23 s (42 bands, 882 irreducible k-points) on 4 vCPUs (AMD EPYC), summing to 74 s."]}}], "notes_on_the_results": {"notes": ["The plasma frequency is 3.98 eV along b, 3.53 along a and 3.29 along c, with a root mean square of 3.61.", "The resistivity times λ is 15.6 × 10⁻¹⁶ Ω m² along b, 20.6 along a and 21.9 along c, with a harmonic mean of 18.9.", "The mean plasma frequency is 2.21 eV for the majority spin and 2.85 eV for the minority spin, which add in squares. In these sums the two spins have 0.40 and 0.18 states per eV and atom, with root-mean-square velocities of 3.28 and 6.41 × 10⁵ m/s. With one relaxation time, the current's spin polarisation is 25%, in favour of the minority spin.", "The remaining notes are on the crystal's structure and ground state.", "Learned potentials relaxed some other structures of this formula and put them higher, and DFT didn't calculate them, so one may still be lower."]}, "run_times": {"this_property": ["Our DFT code, r²SCAN single point with band energies, 9 runs (12 atoms, 360 k-points, spin-polarised): from 49 s (bands at 60 k-points) to 89 s (bands at 320 k-points) on 16 vCPUs (AMD EPYC), summing to 11 min.", "BoltzTraP2, band interpolation and Boltzmann transport, 4 runs (12 atoms): from 15 s (40 bands, 60 irreducible k-points) to 30 s (42 bands, 882 irreducible k-points) on 4 vCPUs, summing to 87 s.", "Together these used 2.9 vCPU-hours."]}}